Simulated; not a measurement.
{"formula": "Ta2PdSe2S4", "space_group": "C2/m", "property": "band gap", "method": {"name": "HSE06, without phonons or spin–orbit coupling, but for the values that name the coupling", "program": "dft", "known_error": "In our tests on nine compounds of Pd, Pt or Ir without moments, none an oxide, fluoride or chloride, HSE06 missed the measured gap by 0.3 eV on average, either way."}, "notes": ["HSE06's band edges were sought on its k-mesh, at points where the ground state's bands lie at or near their edges, and where its own levels pointed to a narrower gap. So a place that symmetry doesn't fix is usually taken from those bands, and is only rough.", "The change that spin–orbit coupling makes to the gap is from HSE06 made self-consistent with it.", "Coordinates of k are in the reciprocal axes of the conventional cell."], "caution": "The crystal's structure or ground state is in some doubt; see the notes after the results.", "structure": {"cell": {"a": 12.258, "b": 3.327, "c": 10.429, "beta": 118.7}, "sites": [["Pd", "2a", 0, 0, 0], ["Ta", "4i", 0.3116, 0, 0.7005], ["Se", "4i", 0.2283, 0, 0.1337], ["S", "4i", 0.0183, 0, 0.234], ["S", "4i", 0.3398, 0, 0.4681]], "relaxed_in": "r²SCAN+rVV10", "starting_structure": "a calculated one from the Open Quantum Materials Database"}, "values": {"band_gap_eV": 0.4, "gap_type": "indirect", "valence_top_at": "zone-boundary point k = (0, 0, 0.5)", "conduction_bottom_at": "near k = (0.62, 0, −0.21)", "least_direct_gap_eV": 0.64, "least_direct_gap_at": "near k = (0.57, 0, −0.08)", "band_gap_with_spin_orbit_eV": 0.41, "least_direct_gap_with_spin_orbit_eV": 0.65}, "ground_state": {"method": "r²SCAN+rVV10", "program": "dft", "energy_above_hull_meV_per_atom": 12, "band_gap_eV": 0.0, "band_gap_with_spin_orbit_eV": 0.0, "magnetic_order": "none"}, "notes_on_the_results": {"notes": ["The remaining notes are on the crystal's structure and ground state.", "The crystal lies 12 meV per atom above another structure of this formula, one from OQMD in space group C2/m too but with its atoms arranged differently.", "The ground state's bands, in r²SCAN+rVV10, touch or overlap only slightly, and that functional can close a real gap."]}, "run_times": {"this_property": ["HSE06 single point with band energies, 7 runs (9 atoms): from 20 s (54 k-points, bands at 9 k-points) to 31 s (108 k-points, bands at 11 k-points) on 16 vCPUs (AMD EPYC), summing to 3.0 min.", "HSE06 single point, 2 runs (9 atoms): 15 s (54 k-points) and 20 s (108 k-points) on 16 vCPUs (AMD EPYC).", "HSE06+SOC single point with band energies, 3 runs (9 atoms, 54 k-points): from 2.0 min (bands at 2 k-points) to 2.2 min (bands at 9 k-points) on 16 vCPUs (AMD EPYC), summing to 6.4 min.", "Together these used 2.7 vCPU-hours."]}}